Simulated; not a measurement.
{"formula": "C11H10O3", "space_group": "P2_1", "property": "orbital make-up of the electronic states", "method": {"name": "r²SCAN+rVV10, with Löwdin's projections of the states", "program": "our DFT code", "known_error": "In our tests on 61 crystals, our DFT code and VASP agreed within 0.05 eV on a centre and 1 point on a share nine times in ten, but another choice of orbitals often changes a share by 10 to 60% of itself, and typically moves a centre by 0.1 eV, or by 0.3 for an early metal's d and 0.7 for a metal's p."}, "notes": ["Our DFT code projects the states on free atoms' orbitals, made orthogonal by Löwdin's method, and our own script averages over energy, so counts and shares are approximate.", "A shell's centre is the mean energy of the middle 80% of its filled states, over all its element's atoms, and its marks are the means around their 10% and 90% points. Its count includes its share of the bonds, so a formally empty shell has one too.", "What a shell has below the lowest energy that is counted, as in the 2s bands of N, O and F, is left out, so its count can be short.", "Energies are from the valence-band top, and states are counted down to −12 eV. A shell may have gaps between its marks, so its centre is a mean and needn't be a level. Weight in a distant band can pull a mark far out, and the centre too.", "The shares of the highest filled and the lowest empty state are means over any states that are degenerate with them. Those within 0.3 eV can differ, since a flatter band nearby can outweigh that state.", "The rest of the states lies in shells that aren't named, such as most elements' outer s, or in no orbital, as between the atoms.", "The remaining notes are on the crystal's structure and ground state.", "In a crystal of molecules, the gap in r²SCAN+rVV10 was typically 35 to 45% narrower than by G₀W₀ in our tests."], "values": {"filled_shells": {"C 2p": {"electrons_per_atom": 2.7, "centre_eV": -4.86, "lower_mark_eV": -9.3, "upper_mark_eV": -1.1}, "H 1s": {"electrons_per_atom": 0.7, "centre_eV": -5.54, "lower_mark_eV": -9.7, "upper_mark_eV": -2.8}, "O 2p": {"electrons_per_atom": 4.4, "centre_eV": -3.95, "lower_mark_eV": -7.5, "upper_mark_eV": -0.8}}, "shares_within_0.3_eV_of_the_valence_band_top_percent": {"C 2p": 78, "O 2p": 21, "the rest": 1}, "shares_within_0.3_eV_of_the_conduction_band_bottom_percent": {"C 2p": 71, "O 2p": 26, "the rest": 3}, "shares_of_the_highest_filled_state_percent": {"C 2p": 97, "O 2p": 3}, "shares_of_the_lowest_empty_state_percent": {"C 2p": 75, "O 2p": 23, "the rest": 2}}, "structure": {"cell": {"a": 7.107, "b": 6.103, "c": 10.294, "beta": 99.34}, "sites": [["C", "2a", 0.0067, 0.0001, 0.0682], ["C", "2a", 0.0017, 0.5, 0.7923], ["C", "2a", 0.058, 0.5159, 0.5076], ["C", "2a", 0.0956, 0.5032, 0.3801], ["C", "2a", 0.1714, 0.481, 0.75], ["C", "2a", 0.2097, 0.9963, 0.0342], ["C", "2a", 0.2024, 0.4715, 0.615], ["C", "2a", 0.2764, 0.4428, 0.3565], ["C", "2a", 0.3842, 0.4126, 0.5898], ["C", "2a", 0.3901, 0.9841, 0.8632], ["C", "2a", 0.4201, 0.3972, 0.4616], ["H", "2a", -0.0144, 0.5377, 0.297], ["H", "2a", 0.0834, 0.0607, 0.4752], ["H", "2a", 0.1325, 0.0081, 0.2744], ["H", "2a", 0.2981, 0.4667, 0.8247], ["H", "2a", 0.301, 0.4314, 0.2555], ["H", "2a", 0.3592, 0.9915, 0.7563], ["H", "2a", 0.4794, 0.1216, 0.9023], ["H", "2a", 0.4607, 0.8304, 0.8955], ["H", "2a", 0.4389, 0.8506, 0.5556], ["H", "2a", 0.4966, 0.3815, 0.6723], ["O", "2a", 0.1309, 0.4998, 0.0206], ["O", "2a", 0.2066, 0.9955, 0.9054], ["O", "2a", 0.3533, 0.9928, 0.116]], "relaxed_in": "r²SCAN+rVV10", "starting_structure": "a measured one from the Crystallography Open Database"}, "ground_state": {"method": "r²SCAN+rVV10", "program": "our DFT code", "energy_above_hull_meV_per_atom": 234, "magnetic_order": "none"}, "notes_on_the_results": {"notes": ["The remaining notes are on the crystal's structure and ground state.", "Its volume ends 9% smaller and its cell's b ends 7% shorter than in the measured structure from which it began. The calculation leaves out thermal and zero-point expansion."]}, "run_times": {"this_property": ["Our DFT code, r²SCAN+rVV10 single point with density of states (48 atoms, 48 k-points, 432-point k-mesh for the density of states): 2.7 min on 16 vCPUs (Intel Xeon)."]}}